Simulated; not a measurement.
{"formula": "HfO2", "space_group": "Pnma", "property": "point defect", "of": {"defect": "O vacancy", "site": ["O", "4c", 0.4775, 0.25, 0.8404]}, "method": {"name": "r²SCAN supercell at one k-point, searched from several starting structures in PBEsol, corrected for its size, and set against HSE06's band edges", "program": "VASP 6.6.1, with our DFT code for the band edges and the permittivity, and pydefect 0.10.1 for the correction", "known_error": "Seven anion vacancies' levels were 0.6 eV from measured ones on average; formation energies were 0.5 eV off for Schottky and Frenkel pairs, nearly all in halides, and a like calculation of neutral oxygen vacancies was 0.8 eV off."}, "notes": ["The remaining notes are on the crystal's structure and ground state.", "The gap in r²SCAN is typically 20 to 30% too narrow, by our tests."], "caution": "Some of these results are doubtful; see the notes after them.", "values": {"host_band_gap_eV": 4.98, "stable_charges": [2, 1, 0], "further_charges_may_be_stable": true, "transition_levels": [{"charges": "+2/+1", "above_valence_band_eV": 3.63, "below_conduction_band_eV": 1.35}, {"charges": "+1/0", "above_valence_band_eV": 3.66, "below_conduction_band_eV": 1.32}], "formation_energy_with_fermi_level_at_valence_band_top_eV": {"+2": -6.8, "+1": -3.18, "0": 0.49}, "formation_energy_with_fermi_level_in_mid_gap_eV": -1.83, "growth_for_these_energies": {"favours_the_defect": "most", "chemical_potentials_from_elements_at_0_K_eV": {"O": -5.47}, "in_equilibrium_with": ["solid Hf₃O (structure by analogy)"]}, "opposite_growth": {"chemical_potentials_from_elements_at_0_K_eV": {"O": -1.1}, "in_equilibrium_with": ["O₂ gas at 1000 K and 1 bar"], "adds_to_formation_energy_eV": 4.37}, "unpaired_electrons": {"+2": 0, "+1": 1, "0": 0}, "capture_of_a_carrier": {"charge_before": 1, "captures": "hole", "zero_phonon_line_eV": 3.63, "relaxation_energy_eV": 1.07, "mean_phonon_energy_meV": 49, "huang_rhys_factor": 21.8, "classical_barrier_to_nonradiative_capture_eV": 1.53, "emission_peak_if_radiative_eV": 2.56, "emission_width_at_300_K_eV": 0.63}}, "structure": {"cell": {"a": 5.541, "b": 3.317, "c": 6.468}, "sites": [["Hf", "4c", 0.2479, 0.25, 0.109], ["O", "4c", 0.3602, 0.25, 0.4244], ["O", "4c", 0.4775, 0.25, 0.8404]], "relaxed_in": "r²SCAN", "starting_structure": "a calculated one from the Materials Project"}, "ground_state": {"method": "r²SCAN", "program": "our DFT code", "energy_above_hull_meV_per_atom": 116, "magnetic_order": "none"}, "notes_on_the_results": {"notes": ["Charges from +2 to 0 were calculated, in a supercell of 96 atoms whose images lie 10.8 Å apart. There, at one mean-value k-point, away from Γ, VASP relaxed seven defect structures with PBEsol, and then, with r²SCAN, the best at each charge that the defect held. A relaxation stops, often at its first step in the second functional, once it is predicted to gain under 4 meV more in the first or 8 meV in the second, and that gain is counted. One that runs out of steps may have up to 50 meV left. The size correction (after Kumagai and Oba) uses a static permittivity of 25 to 27 by axis. Of two sites it is on the one that is lowest at a charge of +2, by 0.09 eV in PBEsol. Its other charges were started only there, and on another site its levels may differ.", "Aligned by the mean electrostatic potential, HSE06's valence-band top lies 0.70 eV below r²SCAN's, and its conduction-band bottom 0.35 eV above r²SCAN's, whose gap is 3.93 eV with the supercell's settings. These values leave out spin–orbit coupling, which narrows the ground state's gap by 0.05 eV. Unless it is said below, a deep level stays put while those edges move, so its depth changes by that edge's shift.", "At a charge of +2, its 5 nearest Hf (at first 2.15 to 2.56 Å away) move about 0.15 Å outwards, and its 5 nearest O (at first 2.55 to 2.61 Å away) move by 0.1 to 0.3 Å inwards. At a charge of +1, with one unpaired electron and 67% of the atoms' spin on five Hf, its 5 nearest Hf (at first 2.15 to 2.56 Å away) move about 0.1 Å outwards, and its 5 nearest O (at first 2.55 to 2.61 Å away) move about 0.1 Å inwards. At a charge of 0, its 5 nearest Hf (at first 2.15 to 2.56 Å away) move by under 0.05 Å on average, and its 5 nearest O (at first 2.55 to 2.61 Å away) move about 0.05 Å inwards.", "At a charge of +1 the defect can capture a hole from the valence-band top, which frees 3.63 eV. The atoms then move, by 3.0 amu^½ Å in mass-weighted distance, and give 1.07 eV to phonons, so the emission peaks at 2.56 eV. Of that relaxation, 0.29 eV is the correction for the cell's size, mostly for the ions' polarisation beyond it. The motion and its forces are only those within the cell. By the forces that set off that motion, the phonons' mean energy is 49 meV, and so the Huang–Rhys factor is 22. That makes the band 0.54 eV wide at half its height in the cold, and 0.63 eV at 300 K. The two states' parabolas cross 1.5 eV up, which is the classical barrier to capture without light. Any error in HSE06's gap passes into these energies. Stiff modes rule the phonons' mean energy, so the Huang–Rhys factor is a lower bound. The hole is taken from its band's edge, though by this method it first traps itself in this crystal, by 0.35 eV, which would lower the zero-phonon line by as much. In our tests in GaN, this method's emission peaks were 0.15 to 0.9 eV too low.", "No run was made at a negative charge, since the search stops where PBEsol shows no level of the defect's own for more electrons, so such a state isn't ruled out.", "O₂ is taken as no richer than at 1000 K and 1 bar, and all else is at 0 K. With the Fermi level less than 3.40 eV above the valence-band top its energy is below zero, so it would form until it had pushed the Fermi level back.", "The charge +1 is stable by only 0.02 eV, which is within this method's error, so it may not be stable at all. HSE06 often makes so wide a gap too narrow, by a few tenths of an eV or, in the widest, by over 2 eV, so levels may lie further from one edge or both than is given, and one just inside the true gap may be missed. The edges' error also passes into the formation energies of charged states, and of those with a shallow or localised carrier.", "The remaining notes are on the crystal's structure and ground state.", "The crystal lies 116 meV per atom above another structure of this formula, a measured one (COD 1528988) in space group P2_1/c."]}, "run_times": {"this_property": ["Our DFT code, r²SCAN single point (12 atoms, 72 k-points): 4 s on 4 vCPUs (Intel Xeon 6975P-C).", "Our DFT code, HSE06 single point (12 atoms, 54 k-points): 21 s on 16 vCPUs (AMD EPYC).", "Our DFT code, r²SCAN single point with band energies (12 atoms, 250 k-points, bands at 4 k-points): 8 s on 4 vCPUs (AMD EPYC 9R45).", "Our DFT code, r²SCAN DFPT Γ-point phonons, permittivity and Born charges with their ground state (12 atoms, 72 k-points, further k-points of its own for the field's response): 21 s on 16 vCPUs (AMD EPYC).", "pydefect, finite-size charge corrections, 9 runs: 2 to 4 s each on 4 vCPUs (AMD EPYC), summing to 26 s.", "Its runs, timed or not, include those on the perfect crystal, and any on an element, but not those behind its hull of competing phases."]}}